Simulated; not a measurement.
{"formula": "Zr2Pt2GaBi", "space_group": "I-42d", "property": "point defect", "of": {"defect": "Te on Bi's site"}, "method": {"name": "HSE06 supercell at one k-point, with the atoms held where r²SCAN left them after a search in PBEsol, and corrected for its size", "program": "VASP 6.6.1, with our DFT code for the band gap and the permittivities, and pydefect 0.10.1 for the correction"}, "notes": ["Charges from +1 to −1 were calculated, in a supercell of 60 atoms whose images lie 11.9 Å apart. There, at one mean-value k-point, away from Γ, VASP relaxed ten defect structures with PBEsol, and then, with r²SCAN, the best at each charge that the defect held. A relaxation stops, often at its first step in the second functional, once it is predicted to gain under 4 meV more in the first or 8 meV in the second, and that gain is counted. One that runs out of steps may have up to 50 meV left. The size correction (after Kumagai and Oba) uses a static permittivity of 22.", "Only the nearest neighbours are listed, so longer bonds may be left out.", "A shallow level's depth isn't the hybrid's own, since the model takes its mass and permittivity from the study in r²SCAN.", "The remaining notes are on the crystal's structure and ground state.", "In an intermetallic compound, boride, carbide or silicide of a transition metal, the gap in r²SCAN can be too wide as well as too narrow.", "With spin–orbit coupling a gap in r²SCAN is usually too narrow, so it needn't be nearer the real one than the gap without."], "caution": "Some of these results are doubtful; see the notes after them.", "structure": {"cell": {"a": 6.359, "c": 12.672}, "sites": [["Zr", "8c", 0, 0, 0.2442], ["Pt", "8d", 0.2343, 0.25, 0.125], ["Ga", "4a", 0, 0, 0], ["Bi", "4b", 0, 0, 0.5]], "relaxed_in": "r²SCAN", "starting_structure": "a calculated one from the Open Quantum Materials Database"}, "values": {"host_band_gap_eV": 1.25, "stable_charges": [1, 0], "further_charges_may_be_stable": true, "transition_levels": [{"charges": "+1/0", "above_valence_band_eV": 1.22, "below_conduction_band_eV": 0.02, "kind": "shallow donor"}]}, "ground_state": {"method": "r²SCAN", "program": "our DFT code", "energy_above_hull_meV_per_atom": 0, "magnetic_order": "none"}, "notes_on_the_results": {"notes": ["VASP then ran HSE06 on two of the defect's structures and on the perfect cell, with the atoms held. Those are the states that were stable in r²SCAN or might become so, and the hybrid hasn't tested any other charge. The valence-band top is the perfect cell's highest level, moved by r²SCAN's step from its k-point to the true top, and the gap of 1.2 eV is HSE06's by our DFT code. These values leave out spin–orbit coupling, which narrows the ground state's gap by 0.14 eV.", "As the Fermi level rises through the gap, the defect's charge goes from +1 to 0. (+1/0) is shallow: no deeper state of its electron was found, and a hydrogen-like model with a calculated band mass of 0.86 free-electron masses binds it by roughly 0.024 eV. No negative state was found to be stable in the gap.", "Counting from the valence-band top, the study from r²SCAN's energies, in the same gap, has (+1/0) shallow, about 0.024 eV from the conduction-band bottom by a hydrogen-like model.", "At a charge of +1, it has 4 Pt at 2.77 Å and 6 Zr at 3.18 to 3.25 Å, where Bi had 4 Pt at 2.81 Å and 6 Zr at 3.18 to 3.24 Å.", "In HSE06 some of the charge is in a band at a charge of 0, so that state is left out.", "This method can miss carriers that trap themselves on low-spin Co in its oxides, so it may miss one on Pt here, and a shallow level may in truth be deep. At a charge of −1 the extra electrons spread widely from each of the search's usual starting structures that settled in PBEsol, whose conduction band lies too low. So four distorted starting structures were relaxed again at a k-point where that band lies 0.17 eV higher. None gave a settled structure with those electrons localised in the gap. A DX centre isn't ruled out.", "These further numbers aren't settled. A state at a charge of 0 isn't counted, since some of the charge is in a band. If it is counted, then by HSE06's own states, at +1 and 0, (+1/0) lies 0.02 eV inside the conduction band. The energy of so spread an electron depends on the cell. At its one k-point, the perfect crystal's lowest empty level lies 0.22 eV above the conduction-band bottom, and the electron gains up to 0.10 eV by exchange with itself."], "on_the_method": {"known_error": "Twenty donors' levels were 0.13 eV from measured ones on average, but the eight deeper than 0.1 eV were 0.3 off and the worst 1.2."}}, "run_times": {"this_property": ["Our DFT code, r²SCAN single point (12 atoms, 32 k-points): 12 s on 4 vCPUs (AMD EPYC).", "Our DFT code, HSE06 single point with band energies (12 atoms, 75 k-points, bands at 1 k-point): 83 s on 16 vCPUs (AMD EPYC).", "Our DFT code, r²SCAN single point with band energies (12 atoms, 75 k-points, bands at 4 k-points): 15 s on 4 vCPUs (AMD EPYC).", "Our DFT code, r²SCAN DFPT Γ-point phonons, permittivity and Born charges with their ground state (12 atoms, 5×5×5 k-mesh, further k-points of its own for the field's response): 84 s on 16 vCPUs (AMD EPYC).", "pydefect, finite-size charge corrections, 10 runs: 2 to 3 s each on 4 vCPUs (AMD EPYC), summing to 23 s.", "Its runs, timed or not, include those on the perfect crystal, and the semilocal search for the defect's structures."]}}